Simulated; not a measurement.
{"formula": "MgPd9Sb2", "space_group": "P4/mmm", "property": "orbital make-up of the electronic states", "method": {"name": "r²SCAN, with Löwdin's projections of the states", "program": "our DFT code", "known_error": "In our tests on 61 crystals, our DFT code and VASP agreed within 0.05 eV on a centre and 1 point on a share nine times in ten, but another choice of orbitals often changes a share by 10 to 60% of itself, and typically moves a centre by 0.1 eV, or by 0.3 for an early metal's d and 0.7 for a metal's p."}, "notes": ["Our DFT code projects the states on free atoms' orbitals, made orthogonal by Löwdin's method, and our own script averages over energy, so counts and shares are approximate.", "A shell's centre is the mean energy of the middle 80% of its filled states, over all its element's atoms, and its marks are the means around their 10% and 90% points. Its count includes its share of the bonds, so a formally empty shell has one too.", "Energies are from the Fermi level, and states are counted down to −12 eV, or −17 for Sb 5s and Sb 5p. A shell may have gaps between its marks, so its centre is a mean and needn't be a level. Weight in a distant band can pull a mark far out, and the centre too.", "Densities of states are of both spins, and are converged to about 5%, except beside narrow peaks and in dips. Those at the Fermi level are averaged over about 0.1 eV, so beside a steep edge they take in its tail.", "The rest of the states lies in shells that aren't named, such as most elements' outer s, or in no orbital, as between the atoms. Most metals' empty p shells aren't projected on, so their neighbours' counts and shares take in part of that weight.", "These states are calculated without spin–orbit coupling, which would split Sb 5p."], "values": {"filled_shells": {"Pd 4d": {"electrons_per_atom": 9.4, "centre_eV": -2.74, "lower_mark_eV": -4.7, "upper_mark_eV": -1.0}, "Sb 5s": {"electrons_per_atom": 1.6, "centre_eV": -9.8, "lower_mark_eV": -11.5, "upper_mark_eV": -1.4}, "Sb 5p": {"electrons_per_atom": 3.0, "centre_eV": -4.93, "lower_mark_eV": -6.4, "upper_mark_eV": -1.6}}, "states_at_the_fermi_level_per_eV_per_atom": 0.23, "mean_states_per_eV_per_atom_in_ranges_from_the_fermi_level": {"−1.5 to 0 eV": 1.09, "−0.3 to 0 eV": 0.62, "0 to 0.3 eV": 0.17, "0 to 1.5 eV": 0.36}, "shares_at_the_fermi_level_percent": {"Pd 4d": 68, "Sb 5p": 13, "Sb 5s": 2, "the rest": 17}, "states_at_the_fermi_level_per_eV_per_atom_of_its_element": {"Pd 4d": 0.21, "Sb 5s": 0.028, "Sb 5p": 0.18}}, "structure": {"cell": {"a": 3.995, "c": 11.938}, "sites": [["Mg", "1a", 0, 0, 0], ["Pd", "1c", 0.5, 0.5, 0], ["Pd", "2e", 0, 0.5, 0.5], ["Pd", "2h", 0.5, 0.5, 0.3356], ["Pd", "4i", 0, 0.5, 0.1647], ["Sb", "2g", 0, 0, 0.3239]], "relaxed_in": "r²SCAN", "starting_structure": "a calculated one from the Alexandria database"}, "ground_state": {"method": "r²SCAN", "program": "our DFT code", "energy_above_hull_meV_per_atom": 12, "magnetic_order": "none"}, "notes_on_the_results": {"notes": ["Within 1.5 eV of the Fermi level the density of states, per eV and atom and averaged over about 0.1 eV, is highest (2.00) at the lower end of that range. Within 1.5 eV of the Fermi level it is lowest (0.16) at +0.15 eV."]}, "run_times": {"this_property": ["Our DFT code, r²SCAN single point with density of states (12 atoms, 243 k-points, 1,734-point k-mesh for the density of states): 20 s on 16 vCPUs (AMD EPYC)."]}}